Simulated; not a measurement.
{"formula": "Zr3N4", "space_group": "R-3m", "property": "Bader charges", "method": {"name": "r²SCAN, with Bader's analysis of the density", "program": "our DFT code", "known_error": "In our tests on over 100 crystals, our DFT code's and VASP's mean charges of an element differed by 0.01 e in the median, and by about 0.3 e at most, in perchlorates, where our DFT code's match a calculation with all the electrons."}, "notes": ["Sites are numbered by element in the order of the structure's list, and are given only where an element's atoms differ by 0.05 e or more.", "A Bader charge is not an oxidation state: in a salt it's usually smaller, and in an alloy it also counts how the atoms share the space.", "Our own script averages the atoms' charges, and gives any maximum of the density on a bond between two like atoms of a non-metal or metalloid to those atoms.", "The remaining notes are on the crystal's structure and ground state.", "The gap in r²SCAN is typically 20 to 30% too narrow, by our tests."], "caution": "The crystal's structure or ground state is in some doubt; see the notes after the results.", "structure": {"cell": {"a": 3.432, "c": 25.365}, "sites": [["Zr", "3a", 0, 0, 0], ["Zr", "6c", 0, 0, 0.222], ["N", "6c", 0, 0, 0.1321], ["N", "6c", 0, 0, 0.3782]], "relaxed_in": "r²SCAN", "starting_structure": "a calculated one from the Materials Project"}, "values": {"mean_charges_e": {"Zr": 2.35, "N": -1.76}, "charges_of_unlike_sites_e": {"N1": -1.68, "N2": -1.84}, "mean_basin_volumes_Å3": {"Zr": 10.9, "N": 13.4}}, "ground_state": {"method": "r²SCAN", "program": "our DFT code", "energy_above_hull_meV_per_atom": 51, "magnetic_order": "none"}, "notes_on_the_results": {"notes": ["The remaining notes are on the crystal's structure and ground state.", "The crystal lies 51 meV per atom above another structure of this formula, one from the Materials Project in space group Pnma."]}, "run_times": {"this_property": ["Our DFT code, r²SCAN single point with Bader charges (7 atoms, 578 k-points): 9 s on 4 vCPUs (AMD EPYC)."]}}